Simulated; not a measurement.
{"formula": "CsCu2NbTe4", "space_group": "Pna2_1", "property": "spin–orbit splittings at the band edges", "method": {"name": "r²SCAN with spin–orbit coupling", "program": "dft", "known_error": "In our tests on 11 semiconductors with no atom heavier than tellurium, r²SCAN's split-off energies were typically 5% under the measured ones (in Carrier and Wei, arXiv:cond-mat/0403409), while its gaps are usually too narrow, and its spin splittings have had only one test against measurement (Sakano et al., arXiv:1205.3005)."}, "notes": ["The bands, and so the gap, were made self-consistent with spin–orbit coupling, with no atom moved.", "Coordinates of k are in the reciprocal axes of the conventional cell.", "The remaining notes are on the crystal's structure and ground state.", "r²SCAN+rVV10 puts Cu's and Ag's filled d levels too high, so such a compound's gap is typically 0.6 to 1.1 eV too narrow, and can close."], "values": {"r²SCAN_gap_without_the_coupling_eV": 1.19, "r²SCAN_gap_with_the_coupling_eV": 1.14, "valence_top_at": "zone-boundary point k = (0, 0.5, 0.5)", "conduction_bottom_at": "near k = (0.33, 0, 0)", "valence_spin_splitting_meV": 0, "valence_spin_splitting_coefficient_α_eV_Å": 0.09, "conduction_spin_splitting_meV": 7}, "structure": {"cell": {"a": 8.206, "b": 20.646, "c": 5.987}, "sites": [["Cs", "4a", 0.2026, 0.0617, 0], ["Cu", "4a", 0.0391, 0.7528, 0.2455], ["Cu", "4a", 0.2049, 0.3526, 0.2534], ["Nb", "4a", 0.2039, 0.3532, 0.7534], ["Te", "4a", 0.0344, 0.8562, -0.0015], ["Te", "4a", 0.0553, 0.6505, -0.0026], ["Te", "4a", 0.1915, 0.4561, 0.0084], ["Te", "4a", 0.2107, 0.2487, 0.0112]], "relaxed_in": "r²SCAN+rVV10", "starting_structure": "a calculated one from the Materials Project"}, "ground_state": {"method": "r²SCAN+rVV10", "program": "dft", "energy_above_hull_meV_per_atom": 0, "magnetic_order": "none"}, "notes_on_the_results": {"notes": ["Without the coupling, neither edge is a threefold level that lies clear of the other bands, so no split-off energy is given.", "Spins at the valence edge: the band's two branches lie within 1 meV of each other. Near the zone-boundary point k = (0, 0.5, 0.5) they part by 2αk, with a linear coefficient α of 0.09 eV Å along [0 0 1] and next to nothing across it. The two branches carry next to no spin.", "Spins at the conduction edge: the band's two branches lie 6.6 meV apart. The edge lies 0.128 Å⁻¹ from the zone-boundary point k = (0.5, 0, 0), where time reversal makes them meet, and 28 meV lower than the band there. That is more than the splitting, so the edge has been moved by something else, and no linear coefficient describes it."]}, "run_times": {"this_property": ["r²SCAN single point (32 atoms, 12 k-points): 30 s on 4 vCPUs (AMD EPYC).", "r²SCAN single point (32 atoms, 40 k-points): 34 s on 16 vCPUs (Intel Xeon).", "r²SCAN single point with band energies, 3 runs (32 atoms, 12 k-points): from 37 s (bands at 7 k-points) to 79 s (bands at 21 k-points) on 16 vCPUs (Intel Xeon), summing to 2.8 min.", "r²SCAN+SOC single point with band energies (32 atoms, 12 k-points, with a search for the band edges over many further k-points): 20 min on 16 vCPUs (Intel Xeon).", "Together these used 6.2 vCPU-hours."]}}